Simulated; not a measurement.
{"step": "CpH* → (Cp)* + H*", "abbreviations": {"CpH": "cyclopentadiene, C5H6", "Cp": "cyclopentadienyl, C5H5"}, "face": "NbSi₂(10-12)", "about": "Part of a network of reactions for the thermal atomic layer deposition of NbSi2 on itself. The slab was cut from the crystal at rev-vdW-DF2's lattice (a = 4.810, c = 6.607 Å), and is 7.6 Å thick, with its lowest 52% of atoms held and Si outermost. In rev-vdW-DF2 it had the lowest surface energy, by only 1 to 3%, of 24 endings of 6 low-index faces that aren't polar, each in its smallest cell, at chemical potentials midway between those of the film's equilibria with its two neighbouring solids. In rev-vdW-DF2's tests of this slab with Cl, CO and an adatom, a finer k-mesh than the energies' moved an energy of adsorption by up to 0.006 eV (0.5%), a wider cell (where the site was the same) by 0.01 eV (1.0%), and more held layers by 0.03 eV (2.5%), where the percentages are of those energies' mean size.", "method": "Plane-wave PAW DFT in our DFT code. rev-vdW-DF2 made the structures and vibrations, from starts that learned potentials proposed, and r²SCAN+rVV10, optB88-vdW and RPBE are single points on those structures. optB88-vdW is close kin to rev-vdW-DF2, so their agreement shows little, and RPBE has no dispersion, so it binds large fragments too weakly. A star marks what is adsorbed. Each fragment is alone in its cell on a clean face, where a film that grows is crowded and rough. Energies are electronic, with no zero-point energy unless they say so. The slab is Nb27Si60, with its lowest 45 atoms held, in a cell of 1.53 nm² by 25 Å, with a dipole correction. Its k-mesh is 2×2 shifted for structures and 3×3 shifted for energies, which are extrapolated from a Gaussian smearing of 0.2 eV. Each energy had a search for lower electronic states. rev-vdW-DF2's also tested for a magnet, and the other methods have spin only where it found one. Wavenumbers are with the slab held still, so by the reduced mass the stretch of a bond to one of its atoms is too low, by up to about half where that atom is much the lighter. Reactants and products are each at their lowest found, and apart, from runs that aren't among those timed here. Free molecules and solids were relaxed in rev-vdW-DF2 too, in cells and meshes of their own, and each method has one cutoff for them and the slab. Atoms count as bonded within 1.22 times the sum of their covalent radii plus 0.1 Å, and hollows of different stacking aren't told apart.", "search": "The learned potential PET-MAD began 18 scans and 40 guesses with the bonds half made, and refined the lowest, which it also tried at 24 other places. Another learned potential climbed from 32 copies of the lowest tops. DFT tried 4 of the lowest paths, and a lower one may exist. Moves between sites and conformers are taken to be faster than the step. One calculator jumped between all these structures, which is the likely cause of any warning on its trajectory's energy.", "known_errors": ["Against 15 barriers of small molecules on Ru, Rh, Ir and NiAl, derived from measurements (three are those of functionals that match molecular beams, one of them RPBE), the mean absolute error was 0.41 eV (46% of the mean size) in rev-vdW-DF2, 0.50 (55%) in r²SCAN+rVV10, 0.35 (39%) in optB88-vdW and 0.16 (18%) in RPBE. On average rev-vdW-DF2 put the 7 from the gas 0.56 eV (77%) too low, the 5 splittings on the surface 0.29 eV (31%) too low and the 3 recombinations 0.28 eV (22%) too high. In rev-vdW-DF2, 29 differences between them of over 0.2 eV (0.87 on average) were 58% off, and 86% had the right sign. So rev-vdW-DF2 missed our pass mark (0.2 eV and 25%, with differences under 50% off and 85% right in sign). RPBE met it. Trends between faces are barely tested. No measured case had a halogen, a precursor or a large ligand, or was on Mo or a silicide.", "A random 162 steps were searched again on PET-MAD alone, about three times as hard and from another seed. In rev-vdW-DF2 its top was over 0.1 eV lower (about 14% of a typical barrier) in 24, and that much higher in 11. Only 10 of the lower ones were converged saddles that lead to the products, and those were at most 0.5 eV lower.", "As a test of the program alone, VASP made r²SCAN+rVV10 single points on the same structures for 1099 steps of smaller fragments without spin. Its barriers differed from our DFT code's by a mean 0.004 eV (0.6% of their mean size), and by at most 0.03."], "outcome": "The top is a saddle that was converged on DFT's forces, with a negative curvature along its mode. DFT relaxations from its two sides gave the structures before and after it. Those could stop at 0.05 eV/Å, so either may be a shelf and no true minimum.", "top_above_the_reactants_eV": {"rev-vdW-DF2": 1.0, "r²SCAN+rVV10": 1.0, "optB88-vdW": 1.02, "RPBE": 0.87, "range": "0.15 eV, 15% of their mean size (0.02 eV without RPBE)"}, "top_above_the_free_molecule_eV": {"rev-vdW-DF2": -0.39, "r²SCAN+rVV10": -0.6, "optB88-vdW": -0.32, "RPBE": 0.62, "range": "1.22 eV, 253% of their mean size (0.28 eV without RPBE)", "signs": "differ, but only by RPBE's"}, "reaction_energy_eV": {"rev-vdW-DF2": 0.03, "r²SCAN+rVV10": 0.02, "optB88-vdW": 0.03, "RPBE": -0.03, "range": "0.06 eV, of values near zero (0.01 eV without RPBE)", "signs": "too near zero to tell"}, "rates": {"about": "By transition-state theory, at kT/h over the highest in free energy of the top and the two sides, with no tunnelling, diffusion or count of equivalent paths. Where two fragments meet, a constant is per site, and is to be multiplied by both coverages. The adsorbate's atoms vibrate harmonically on a rigid slab, with imaginary modes and those under 50 cm⁻¹ raised to that, which understates the entropy of what is loosely bound.", "°C": [200, 300, 400], "forward": {"rev-vdW-DF2_zero_point_change_to_the_top_eV": -0.16, "rev-vdW-DF2_prefactor_over_the_top_at_300_°C_per_s": "3.4e+13", "log10_rate_constant_per_s": {"rev-vdW-DF2": [4.5, 6.2, 7.4], "r²SCAN+rVV10": [4.5, 6.1, 7.3], "optB88-vdW": [4.3, 6.0, 7.2], "RPBE": [5.9, 7.3, 8.3], "range": [1.6, 1.3, 1.1], "range_without_RPBE": [0.2, 0.2, 0.2]}}, "backward": {"rev-vdW-DF2_zero_point_change_to_the_top_eV": -0.04, "rev-vdW-DF2_prefactor_over_the_top_at_300_°C_per_s": "5.6e+12", "log10_rate_constant_per_s": {"rev-vdW-DF2": [2.8, 4.6, 5.8], "r²SCAN+rVV10": [2.6, 4.4, 5.7], "optB88-vdW": [2.6, 4.4, 5.7], "RPBE": [3.5, 5.2, 6.3], "range": [0.9, 0.8, 0.6], "range_without_RPBE": [0.2, 0.2, 0.1]}}, "from_the_gas": {"about": "Of an ideal gas that is trapped at every collision, and then either leaves or takes this step, on 15 sites a nm².", "collisions_per_site_and_s_at_10_Pa": [9900.0, 9000.0, 8300.0], "log10_chance_per_collision": {"rev-vdW-DF2": [-0.2, -0.6, -1.0], "r²SCAN+rVV10": [0.0, 0.0, -0.1], "optB88-vdW": [-0.5, -1.1, -1.5], "RPBE": [-10.5, -9.4, -8.5], "range": [10.5, 9.4, 8.4], "range_without_RPBE": [0.5, 1.1, 1.4]}}}, "in_rev-vdW-DF2": {"apart": {"CpH*": "C to 1 Nb (×2); C to 1 Si (×2)", "(Cp)*": "C to 1 Nb (×2); C to 1 Si", "H*": "H to 1 Nb and 1 Si"}, "along_the_path": {"before": {"eV_against_the_top_on_the_structures_mesh": -0.05, "parting_C7–H8_Å": 1.21, "bonded": "C to 1 Si; C to 1 Nb; H to 1 Nb; C to 1 Nb and 1 Si"}, "top": {"eV_against_the_top_on_the_structures_mesh": 0.0, "parting_C7–H8_Å": 1.43, "bonded": "C to 1 Si; C to 1 Nb; H to 1 Nb; C to 1 Nb and 1 Si"}, "after": {"eV_against_the_top_on_the_structures_mesh": -0.56, "parting_C7–H8_Å": 3.96, "bonded": "C to 1 Nb and 1 Si; H to 1 Nb; H to 1 Nb and 1 Si"}}, "at_the_top": {"bonds_to_the_slab_Å": {"C1–Si(s)": [2.0], "C7–Nb(s)": [2.66], "H8–Nb(s)": [1.97], "C10–Si(s)": [2.4], "C10–Nb(s)": [2.56]}, "own_bonds_Å": {"C1–C3": 1.46, "C3–C5": 1.36, "C5–C7": 1.47, "C1–C10": 1.49, "C7–C10": 1.46}, "bader_charge_e": -0.74, "bader_charges_e": {"C1": -0.47, "C3": -0.03, "C5": -0.03, "C7": -0.09, "C10": -0.23}, "work_function_eV": {"clean": 4.98, "with_it": 4.41}, "d_band_centre_of_the_bonded_atoms_when_clean_eV": 0.64, "largest_move_of_a_slab_atom_Å": 0.72, "wavenumbers_cm-1": "776i 69 104 151 182 260 309 498 572 700 741 765 792 806 866 900 928 972 1012 1038 1090 1150 1222 1249 1274 1350 1432 1521 3017 3058 3103 3110 3129", "structure_Å": "C1 0.00 0.00 1.96; H2 0.93 0.43 2.34; C3 -1.27 0.29 2.64; H4 -1.55 1.28 2.99; C5 -2.06 -0.82 2.66; H6 -3.08 -0.87 3.04; C7 -1.36 -1.95 2.02; H8 -2.26 -2.32 0.97; H9 -1.43 -2.96 2.43; C10 -0.06 -1.45 1.61; H11 0.84 -2.06 1.60; Si(s) -0.22 0.33 0.00; Nb(s) -1.13 -2.12 -0.63"}}, "notes": ["No barrier was sought between the gas and its adsorbed state."], "doubts": ["Some of these results are doubtful; see the notes after them."], "notes_on_the_results": {"doubts": ["The top moves distant atoms of the slab by up to 0.72 Å, so its energy may include a change of the face itself."]}, "run_times": ["a search for a fragment's poses with the learned potential PET-MAD (98 atoms): 821 s on 16 vCPUs (Intel Xeon).", "a search for a step's saddles with the learned potential PET-MAD (98 atoms): 565 s on 16 vCPUs (AMD EPYC).", "rev-vdW-DF2 search for a saddle and its ends in our DFT code, with the learned potential PET-MAD choosing the steps, 2 runs (98 atoms): 303 to 1,354 s each on 16 vCPUs (AMD EPYC, Intel Xeon).", "rev-vdW-DF2 relaxation of a slab in our DFT code (87 atoms): 33 s on 16 vCPUs (AMD EPYC).", "rev-vdW-DF2 single point on a slab in our DFT code, with a search for lower electronic states, 3 runs (87 to 98 atoms): 16 to 243 s each on 16 vCPUs (AMD EPYC).", "r²SCAN+rVV10 single point on a slab in our DFT code, with a search for lower electronic states, 2 runs (87 to 98 atoms): 89 to 529 s each on 16 vCPUs (AMD EPYC, Intel Xeon).", "optB88-vdW single point on a slab in our DFT code, with a search for lower electronic states, 2 runs (87 to 98 atoms): 48 to 123 s each on 16 vCPUs (AMD EPYC, Intel Xeon).", "RPBE single point on a slab in our DFT code, with a search for lower electronic states, 2 runs (87 to 98 atoms): 24 to 41 s each on 16 vCPUs (AMD EPYC).", "searches for saddles and their ends with a learned potential, and not DFT (98 atoms): 8 s on one shared H100.", "rev-vdW-DF2 force constants of an adsorbate by finite differences in our DFT code, 2 runs (98 atoms): 554 to 1,336 s each on 16 vCPUs (AMD EPYC, Intel Xeon)."]}